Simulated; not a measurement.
{"formula": "InGa3O6", "space_group": "P-1", "property": "refractive index and optical absorption", "method": {"name": "r²SCAN by independent particles, moved to HSE06's gap, without excitons, local fields, phonons or spin–orbit coupling", "program": "dft", "known_error": "In our tests on 54 crystals with direct gaps over 1.2 eV, it missed the refractive index measured below the gap by 3% on average, while Abbe numbers were about a quarter too high, and absorption near the edge was often only half the measured."}, "notes": ["The onsets share the error of HSE06's gap. In our tests on 31 oxides and halides of Zn, Cd, Ga, In, Ge, Sn or Sb, HSE06's gap was nearly always narrower than the measured one, by 0.55 eV on average.", "The remaining notes are on the crystal's structure and ground state.", "The gap in r²SCAN is typically 20 to 30% too narrow, by our tests."], "values": {"refractive_index_at_long_wavelengths": 1.88, "electronic_permittivity": 3.53, "refractive_index_at_589_nm": 1.91, "refractive_index_at_589_nm_by_polarisation": {"at 22° from b": 1.9, "at 38° from c": 1.91, "along a": 1.93}, "birefringence_at_long_wavelengths": 0.039, "birefringence_at_589_nm": 0.036, "abbe_number": 35, "onset_of_direct_absorption_at_1_per_μm_eV": 3.86, "onset_above_band_gap_eV": 0.09, "onset_of_direct_absorption_at_10_per_μm_eV": 4.99, "direct_absorption_at_589_nm_per_μm": 0, "efficiency_of_an_ideal_solar_cell_0.5_μm_thick_by_direct_absorption_percent": 0.2}, "structure": {"cell": {"a": 6.289, "b": 6.498, "c": 6.677, "alpha": 72, "beta": 61.95, "gamma": 75.79}, "sites": [["In", "2i", 0.0768, 0.3118, 0.195], ["Ga", "2i", 0.1081, 0.1729, 0.7089], ["Ga", "2i", 0.4052, 0.8117, 0.2941], ["Ga", "2i", 0.4222, 0.6883, 0.8169], ["O", "2i", 0.0628, 0.6664, 0.0614], ["O", "2i", 0.1295, 0.9665, 0.2635], ["O", "2i", 0.2392, 0.3233, 0.4042], ["O", "2i", 0.3013, 0.6778, 0.6035], ["O", "2i", 0.3683, 0.0101, 0.7688], ["O", "2i", 0.4555, 0.3527, 0.9321]], "relaxed_in": "r²SCAN", "starting_structure": "an ordered model of a disordered alloy, made by putting other elements into a structure from the Materials Project or the Crystallography Open Database and relaxing it with the learned potential PET-OMat"}, "ground_state": {"method": "r²SCAN", "program": "dft", "energy_above_hull_meV_per_atom": 12, "magnetic_order": "none"}, "notes_on_the_results": {"notes": ["Every transition is moved up by 1.13 eV, which makes the least direct gap 3.78 eV, as in HSE06. The band gap in HSE06 is 3.76 eV, and without phonons nothing is absorbed between the two.", "The transition across r²SCAN's least direct gap, at Γ, is allowed: its Kane energy 2|p|²/m is 2.02 eV, as a mean over polarisations.", "Some polarisation reaches 1 per μm at 3.79 eV, and at 4.45 eV all of them do, a spread of 0.66 eV. The first polarisation lies at 28° from c and the last along a, 90° apart."]}, "run_times": {"this_property": ["HSE06 single point with band energies (20 atoms, 48 k-points, bands at 7 k-points): 32 s on 16 vCPUs (AMD EPYC).", "r²SCAN single point with independent-particle optics, 2 runs (20 atoms, 96 k-points): 12 s (1 k-point for the optics, 30 empty bands) and 4.0 min (53 empty bands) on 16 vCPUs (AMD EPYC).", "Together these used 75 vCPU-minutes."]}}